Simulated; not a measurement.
{"formula": "AgGaS2", "space_group": "Pna2_1", "property": "point defect", "of": {"defect": "Si on Ga's site"}, "method": {"name": "HSE06 supercell at one k-point, with the atoms held where r²SCAN left them after a search in PBEsol, and corrected for its size", "program": "VASP 6.6.1, with our DFT code for the band gap and the permittivities, and pydefect 0.10.1 for the correction"}, "notes": ["Charges from +1 to −1 were calculated, in a supercell of 64 atoms whose images lie 12.3 Å apart. There, at one mean-value k-point, away from Γ, VASP relaxed ten defect structures with PBEsol, and then, with r²SCAN, the best at each charge that the defect held. A relaxation stops, often at its first step in the second functional, once it is predicted to gain under 4 meV more in the first or 8 meV in the second, and that gain is counted. One that runs out of steps may have up to 50 meV left. The size correction (after Kumagai and Oba) uses a static permittivity of 8.7 to 9.1 by axis.", "Only the nearest neighbours are listed, so longer bonds may be left out.", "A shallow level's depth isn't the hybrid's own, since the model takes its mass and permittivity from the study in r²SCAN.", "The remaining notes are on the crystal's structure and ground state.", "r²SCAN puts Cu's and Ag's filled d levels too high, so such a compound's gap is typically 0.6 to 1.1 eV too narrow, and can close."], "caution": "Some of these results are doubtful; see the notes after them.", "values": {"host_band_gap_eV": 2.38, "stable_charges": [1, 0], "transition_levels": [{"charges": "+1/0", "above_valence_band_eV": 2.35, "below_conduction_band_eV": 0.03, "kind": "shallow donor"}]}, "structure": {"cell": {"a": 6.631, "b": 8.043, "c": 6.478}, "sites": [["Ag", "4a", 0.0856, 0.1263, 0], ["Ga", "4a", 0.0689, 0.6261, 0.008], ["S", "4a", 0.0589, 0.6083, 0.6545], ["S", "4a", 0.1001, 0.1404, 0.6097]], "relaxed_in": "r²SCAN", "starting_structure": "a guess, made by putting other elements into another crystal's structure, and relaxing or resizing it with learned potentials"}, "ground_state": {"method": "r²SCAN", "program": "our DFT code", "energy_above_hull_meV_per_atom": 0, "magnetic_order": "none"}, "notes_on_the_results": {"notes": ["VASP then ran HSE06 on three of the defect's structures and on the perfect cell, with the atoms held. Those are the states that were stable in r²SCAN or might become so, and the hybrid hasn't tested any other charge. The valence-band top is the perfect cell's highest level, moved by r²SCAN's step from its k-point to the true top, and the gap of 2.4 eV is HSE06's by our DFT code.", "As the Fermi level rises through the gap, the defect's charge goes from +1 to 0. (+1/0) is shallow: no deeper state of its electron was found, and a hydrogen-like model with a calculated band mass of 0.19 free-electron masses binds it by roughly 0.033 eV. No negative state was found to be stable in the gap (though the crossing (+1/−1) lies only 0.21 eV inside the conduction band).", "Counting from the valence-band top, the study from r²SCAN's energies, in the same gap, has (+1/0) shallow, about 0.033 eV from the conduction-band bottom by a hydrogen-like model.", "At a charge of +1, it has 4 S at 2.16 Å, where Ga had 4 S at 2.29 Å.", "In HSE06 some of the charge is in a band at a charge of 0, so that state is left out.", "These further numbers aren't settled. A state at a charge of 0 isn't counted, since some of the charge is in a band. If it is counted, then by HSE06's own states, at +1, 0 and −1, (+1/0) lies 0.54 eV inside the conduction band. The energy of so spread an electron depends on the cell. At its one k-point, the perfect crystal's lowest empty level lies 0.90 eV above the conduction-band bottom, and the electron gains up to 0.09 eV by exchange with itself.", "Another form of this crystal is 3 meV per atom lower, so this one may be unstable to a distortion that this supercell can't hold."], "on_the_method": {"known_error": "Twenty donors' levels were 0.13 eV from measured ones on average, but the eight deeper than 0.1 eV were 0.3 off and the worst 1.2."}}, "run_times": {"this_property": ["Our DFT code, r²SCAN single point (16 atoms, 36 k-points): 17 s on 4 vCPUs (AMD EPYC).", "Our DFT code, HSE06 single point with band energies (16 atoms, 36 k-points, bands at 1 k-point): 1.8 min on 16 vCPUs (AMD EPYC).", "Our DFT code, r²SCAN single point with band energies (16 atoms, 64 k-points, bands at 4 k-points): 21 s on 4 vCPUs (AMD EPYC).", "Our DFT code, r²SCAN DFPT Γ-point phonons, permittivity and Born charges with their ground state (16 atoms, 48 k-points, further k-points of its own for the field's response): 1.9 min on 16 vCPUs (AMD EPYC).", "pydefect, finite-size charge corrections, 17 runs: 2 s each on 4 vCPUs, summing to 34 s.", "Its runs, timed or not, include those on the perfect crystal, and the semilocal search for the defect's structures."]}}